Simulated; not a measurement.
{"material": "amorphous Ga₀.₉Si₀.₁O₁.₅₅ on monolayer MoS₂", "family": "amorphous insulators on monolayer channels", "design": {"channel": "MoS2", "host": "Ga", "guest": "Si", "share": 0.1, "nitrogen": 0}, "what": "one periodic stack of amorphous Ga₀.₉Si₀.₁O₁.₅₅ and monolayer MoS₂, with two interfaces", "formula": "Ga48Mo12H8O86S24Si5", "method": "A stack is periodic, with one perfect trigonal prismatic sheet of 12 formula units between the two faces of a film of the insulator. The film was melted and quenched alone by the learned potential PET-MAD, with every mass set to 25 u, and four hydrogens on each face, which extra anions balance (two H₂O in an oxide). Restraints kept it within 21 Å, the anions apart, and each hydrogen on an anion near its face. That potential, with D3's dispersion, laid the sheet on the film and set the stack's height. Then r²SCAN+rVV10 relaxed its atoms for up to about eight steps at Γ, and r²SCAN at one other k-point lined up the sheet and the film's middle by the potentials at their atoms. The insulator's edges are medians over 6 cells of the glass alone, which PET-MAD quenched and r²SCAN relaxed. They are from PBE0 with 1/ε∞ of exact exchange, in one snapshot of PET-MAD's zero-point and 300 K vibrations. The sheet is cut from the 2H crystal, as r²SCAN+rVV10 relaxes that. Its edges are the free sheet's in HSE06, each moved as spin–orbit coupling moves r²SCAN's. The code is our DFT code, but for the crystal, the spin–orbit shifts and the glass's ε∞, which are VASP's.", "check_against_measurements": {"summary": "This method failed its check, against 20 barriers for holes by photoemission on MoS₂ and WS₂ of one or more layers. A change of insulator was 1.31 eV off (root mean square), where 0.5 was allowed and predicting no change gives 1.28. The values were 1.0 eV off, and the worst, one each of TiO₂ and ZnO, 2.5 eV. Three changes of channel on silica were 0.95 eV off, against 0.57. Six conduction edges by internal photoemission were from 0.4 eV too low to 1.4 eV too high. These figures are from before hydrogen was tethered to the anions in the melt. The channel's gap, which the barrier for electrons subtracts, is unchecked, as are the density, the permittivity and the bonds.", "properties": {}}, "caveats": ["The barriers rest on the dipoles of the film's faces, which the potential and the assumed amount of hydrogen set, and the standard errors leave that out. The potential feels no long-range field, and nothing keeps a film unpolarised. So a stack's barriers are for the film's middle, between faces whose own can differ by 2 eV. An insulator that is grown on a sheet may meet it quite differently, and its screening of the sheet's gap isn't included.", "A stack has a gap if r²SCAN gives it over 0.3 eV at its one k-point. The others are averaged in, and the mean is unsound if they are the majority.", "By our own rule, a cell is partly crystallised if its cations' strongest Bragg peak is over half a perfect crystal's. Glassy ones have 0.15 to 0.4 of it, and some lie between.", "The hybrid's gaps of these glasses can miss those of real films by about 2 eV either way. Silica's is 9.9 eV against a measured 8.9 (Afanas'ev and Stesmans, 2000).", "The quick quench leaves defects in some films, such as molecules of water, or silicon with under four anions."], "this_stack": {"electron_barrier_ev": 0.744, "hole_barrier_ev": 2.331, "r2scan_gap_at_one_k_point_ev": 2.122}, "mean_of_all_stacks": {"electron_barrier_ev": 0.382, "hole_barrier_ev": 2.694, "percent_with_a_gap": 100.0}, "partly_crystallised": false, "strongest_bragg_peak_of_the_cations": 0.277, "closest_pair_across_without_hydrogen": {"atoms": "S–O", "angstrom": 2.75}, "hydrogens_on_no_anion": 0, "oxygens_with_two_or_more_hydrogens": 0, "silicons_with_under_four_anions": 0, "quench_ps": 15.3, "structure_from_learned_potential": {"lattice_angstrom": [[11.0, 0.0, 0.0], [-5.5, 9.526, 0.0], [0.0, 0.0, 26.265]], "sites_fractional": [["Mo", 0.1409, 0.6462, 0.0507], ["S", 0.8064, 0.3122, 0.9911], ["S", 0.8079, 0.3135, 0.11], ["Mo", 0.3082, 0.9798, 0.0508], ["S", 0.9748, 0.6464, 0.9914], ["S", 0.9752, 0.6463, 0.1097], ["Mo", 0.1413, 0.1466, 0.0505], ["S", 0.8089, 0.8139, 0.9915], ["S", 0.8081, 0.8126, 0.1098], ["Mo", 0.3074, 0.4785, 0.0504], ["S", 0.9742, 0.145, 0.9913], ["S", 0.9751, 0.1465, 0.1099], ["Mo", 0.4751, 0.813, 0.0509], ["S", 0.1384, 0.4785, 0.9923], ["S", 0.1377, 0.4763, 0.1087], ["Mo", 0.4731, 0.3122, 0.0501], ["S", 0.1423, 0.98, 0.9915], ["S", 0.1418, 0.9805, 0.1099], ["Mo", 0.6415, 0.6461, 0.0502], ["S", 0.3073, 0.3122, 0.9909], ["S", 0.3078, 0.3131, 0.1096], ["Mo", 0.8089, 0.98, 0.0509], ["S", 0.4752, 0.6472, 0.9915], ["S", 0.4757, 0.646, 0.1093], ["Mo", 0.6411, 0.1466, 0.0508], ["S", 0.3086, 0.8132, 0.9917], ["S", 0.3079, 0.8131, 0.11], ["Mo", 0.8075, 0.479, 0.0505], ["S", 0.4743, 0.1455, 0.9915], ["S", 0.474, 0.1471, 0.1098], ["Mo", 0.9755, 0.8133, 0.0507], ["S", 0.6406, 0.4789, 0.9911], ["S", 0.6392, 0.4788, 0.1092], ["Mo", 0.9717, 0.31, 0.0502], ["S", 0.6418, 0.9799, 0.9919], ["S", 0.6421, 0.98, 0.1102], ["Ga", 0.2489, 0.5389, 0.3561], ["Ga", 0.2233, 0.5721, 0.8433], ["O", 0.822, 0.317, 0.3892], ["O", 0.2835, 0.8122, 0.7201], ["O", 0.9795, 0.1549, 0.5492], ["O", 0.1531, 0.106, 0.4067], ["Ga", 0.9146, 0.4974, 0.3502], ["O", 0.1001, 0.893, 0.4832], ["O", 0.2737, 0.9848, 0.3607], ["O", 0.2084, 0.49, 0.6825], ["Ga", 0.3704, 0.1616, 0.596], ["O", 0.3211, 0.3144, 0.7214], ["O", 0.0432, 0.4554, 0.5614], ["O", 0.5199, 0.9878, 0.4249], ["Ga", 0.503, 0.0542, 0.4963], ["O", 0.7582, 0.048, 0.7115], ["Si", 0.7441, 0.8053, 0.4379], ["Ga", 0.6202, 0.4407, 0.6346], ["Ga", 0.9303, 0.5097, 0.6934], ["O", 0.2491, 0.7448, 0.8228], ["O", 0.471, 0.7435, 0.7213], ["O", 0.8755, 0.6613, 0.7797], ["Ga", 0.1128, 0.35, 0.5291], ["Ga", 0.8806, 0.9742, 0.6925], ["Ga", 0.317, 0.9245, 0.7824], ["O", 0.4739, 0.3812, 0.572], ["O", 0.7791, 0.5449, 0.3681], ["Ga", 0.6139, 0.9897, 0.2872], ["O", 0.5731, 0.8362, 0.3322], ["Ga", 0.7964, 0.0381, 0.5231], ["O", 0.9355, 0.9646, 0.6245], ["O", 0.3806, 0.8887, 0.5324], ["O", 0.6627, 0.9025, 0.5671], ["O", 0.5769, 0.7471, 0.4355], ["O", 0.0629, 0.4565, 0.3404], ["O", 0.6389, 0.1343, 0.2327], ["Ga", 0.9182, 0.7619, 0.5065], ["O", 0.2658, 0.4276, 0.4048], ["O", 0.9275, 0.2541, 0.7774], ["Ga", 0.2181, 0.0878, 0.4731], ["O", 0.5702, 0.5587, 0.7567], ["O", 0.0219, 0.8059, 0.6958], ["O", 0.036, 0.9651, 0.3212], ["Ga", 0.083, 0.097, 0.5882], ["Ga", 0.6983, 0.4926, 0.7581], ["Si", 0.1858, 0.0684, 0.3502], ["O", 0.7908, 0.6899, 0.4523], ["O", 0.2831, 0.5247, 0.7842], ["O", 0.7515, 0.7085, 0.2891], ["O", 0.2984, 0.053, 0.7206], ["Ga", 0.1744, 0.5373, 0.617], ["O", 0.3428, 0.5905, 0.2935], ["O", 0.284, 0.597, 0.1953], ["O", 0.5342, 0.8489, 0.2358], ["Ga", 0.9353, 0.5363, 0.5777], ["Ga", 0.8703, 0.7315, 0.3429], ["O", 0.0432, 0.5972, 0.6377], ["O", 0.8341, 0.3669, 0.2933], ["Ga", 0.4647, 0.1001, 0.3895], ["O", 0.2983, 0.5131, 0.8906], ["Ga", 0.6036, 0.3679, 0.5275], ["O", 0.0567, 0.5672, 0.7464], ["O", 0.5564, 0.097, 0.3261], ["O", 0.7558, 0.5079, 0.6896], ["O", 0.5144, 0.1792, 0.5491], ["Si", 0.9788, 0.8206, 0.7535], ["O", 0.7429, 0.4486, 0.5823], ["Ga", 0.1034, 0.2548, 0.4235], ["O", 0.7109, 0.1332, 0.497], ["Ga", 0.052, 0.6624, 0.8041], ["Ga", 0.6633, 0.455, 0.4221], ["Ga", 0.3853, 0.4328, 0.7804], ["Si", 0.8871, 0.2139, 0.7185], ["Ga", 0.6775, 0.5486, 0.2454], ["O", 0.7859, 0.7213, 0.5552], ["O", 0.0268, 0.6994, 0.5417], ["Ga", 0.1931, 0.31, 0.6711], ["Ga", 0.2174, 0.8023, 0.3381], ["O", 0.8318, 0.9446, 0.472], ["Si", 0.3992, 0.2183, 0.711], ["Ga", 0.4596, 0.3576, 0.3325], ["Ga", 0.5663, 0.659, 0.6994], ["O", 0.2208, 0.171, 0.6373], ["O", 0.3919, 0.1077, 0.4565], ["O", 0.9165, 0.9236, 0.7541], ["Ga", 0.7607, 0.8242, 0.6009], ["O", 0.2579, 0.9429, 0.6122], ["O", 0.5344, 0.4405, 0.4703], ["O", 0.3968, 0.0821, 0.8314], ["O", 0.376, 0.3344, 0.8363], ["Ga", 0.331, 0.481, 0.2283], ["O", 0.2139, 0.2978, 0.2287], ["Ga", 0.5562, 0.6689, 0.304], ["Ga", 0.8965, 0.0073, 0.3379], ["O", 0.0072, 0.3197, 0.4666], ["O", 0.301, 0.721, 0.3799], ["Ga", 0.1986, 0.875, 0.5451], ["Ga", 0.263, 0.6327, 0.7309], ["O", 0.7158, 0.1865, 0.8516], ["Ga", 0.2068, 0.8905, 0.6774], ["O", 0.5189, 0.0156, 0.7664], ["Ga", 0.9006, 0.2647, 0.3337], ["O", 0.283, 0.2106, 0.3187], ["O", 0.3672, 0.6641, 0.601], ["O", 0.024, 0.6991, 0.3424], ["O", 0.2092, 0.2587, 0.482], ["O", 0.7427, 0.3994, 0.4756], ["O", 0.8138, 0.8475, 0.3787], ["Ga", 0.5522, 0.9397, 0.7081], ["O", 0.4844, 0.2528, 0.6562], ["Ga", 0.4952, 0.8259, 0.3972], ["O", 0.5263, 0.576, 0.2371], ["O", 0.8103, 0.082, 0.2988], ["Ga", 0.3715, 0.4421, 0.4642], ["O", 0.1127, 0.8597, 0.7926], ["O", 0.721, 0.8017, 0.6697], ["O", 0.5365, 0.2937, 0.381], ["Ga", 0.4004, 0.5056, 0.5827], ["Ga", 0.8769, 0.3458, 0.8212], ["Ga", 0.6441, 0.2561, 0.2847], ["O", 0.5109, 0.5326, 0.3526], ["O", 0.8578, 0.3202, 0.6869], ["O", 0.5223, 0.2872, 0.7535], ["O", 0.5232, 0.543, 0.643], ["Ga", 0.8276, 0.293, 0.4582], ["O", 0.2164, 0.0787, 0.547], ["O", 0.9817, 0.1787, 0.3701], ["Ga", 0.4736, 0.8577, 0.5896], ["O", 0.0227, 0.5081, 0.8489], ["O", 0.2076, 0.3774, 0.5997], ["O", 0.0094, 0.1868, 0.6925], ["O", 0.2808, 0.8328, 0.274], ["Ga", 0.578, 0.1882, 0.8006], ["O", 0.7369, 0.3808, 0.8006], ["O", 0.8105, 0.5468, 0.2074], ["O", 0.3198, 0.5102, 0.5173], ["Ga", 0.3328, 0.723, 0.2447], ["O", 0.5135, 0.9672, 0.6443], ["O", 0.5673, 0.3668, 0.2747], ["H", 0.235, 0.252, 0.2562], ["H", 0.8482, 0.4947, 0.2244], ["H", 0.5585, 0.1012, 0.2105], ["H", 0.568, 0.874, 0.2012], ["H", 0.7198, 0.1008, 0.8506], ["H", 0.2525, 0.4978, 0.9232], ["H", 0.3468, 0.3719, 0.8642], ["H", 0.3537, 0.1404, 0.8359]]}, "structure_after_r2scan": {"lattice_angstrom": [[11.0, 0.0, 0.0], [-5.5, 9.526, 0.0], [0.0, 0.0, 26.265]], "sites_fractional": [["Mo", 0.1282, 0.5808, 0.051], ["S", 0.7943, 0.2467, 0.9918], ["S", 0.7945, 0.2468, 0.111], ["Mo", 0.2946, 0.9142, 0.0502], ["S", 0.9611, 0.5803, 0.9917], ["S", 0.9629, 0.5802, 0.1105], ["Mo", 0.1277, 0.0801, 0.051], ["S", 0.7943, 0.7464, 0.9922], ["S", 0.795, 0.7465, 0.1112], ["Mo", 0.2946, 0.4128, 0.0513], ["S", 0.96, 0.079, 0.9918], ["S", 0.9617, 0.0798, 0.111], ["Mo", 0.4604, 0.7463, 0.0513], ["S", 0.1262, 0.4117, 0.9927], ["S", 0.1269, 0.4128, 0.1104], ["Mo", 0.4612, 0.2468, 0.0506], ["S", 0.1266, 0.9132, 0.9913], ["S", 0.1287, 0.9138, 0.1104], ["Mo", 0.6282, 0.5798, 0.0517], ["S", 0.2943, 0.2468, 0.9913], ["S", 0.295, 0.2459, 0.1103], ["Mo", 0.7947, 0.9129, 0.0516], ["S", 0.4625, 0.58, 0.9923], ["S", 0.4607, 0.5793, 0.1107], ["Mo", 0.6279, 0.0805, 0.0513], ["S", 0.2949, 0.7468, 0.9911], ["S", 0.2941, 0.7496, 0.1097], ["Mo", 0.795, 0.4135, 0.0514], ["S", 0.4624, 0.0809, 0.9911], ["S", 0.4605, 0.08, 0.1103], ["Mo", 0.9613, 0.7465, 0.0514], ["S", 0.6289, 0.4142, 0.9917], ["S", 0.6268, 0.4117, 0.1107], ["Mo", 0.9599, 0.2452, 0.0514], ["S", 0.628, 0.9132, 0.9921], ["S", 0.6272, 0.9132, 0.1108], ["Ga", 0.2503, 0.5529, 0.3559], ["Ga", 0.2266, 0.5901, 0.8432], ["O", 0.8243, 0.332, 0.3895], ["O", 0.288, 0.8306, 0.7196], ["O", 0.9836, 0.1733, 0.5495], ["O", 0.1547, 0.1196, 0.4067], ["Ga", 0.9159, 0.5119, 0.3502], ["O", 0.1047, 0.9102, 0.4836], ["O", 0.2753, 0.9984, 0.3603], ["O", 0.2139, 0.5087, 0.6826], ["Ga", 0.3742, 0.1787, 0.596], ["O", 0.3255, 0.3334, 0.7213], ["O", 0.0487, 0.4741, 0.5613], ["O", 0.5237, 0.0037, 0.4245], ["Ga", 0.5063, 0.0709, 0.4961], ["O", 0.762, 0.0665, 0.7109], ["Si", 0.7486, 0.8231, 0.4386], ["Ga", 0.6247, 0.4589, 0.6347], ["Ga", 0.935, 0.5282, 0.6935], ["O", 0.2544, 0.7622, 0.8213], ["O", 0.4757, 0.762, 0.7215], ["O", 0.8796, 0.6792, 0.7793], ["Ga", 0.1167, 0.3674, 0.5291], ["Ga", 0.8849, 0.9927, 0.6922], ["Ga", 0.321, 0.9418, 0.7821], ["O", 0.478, 0.3991, 0.5718], ["O", 0.7819, 0.5611, 0.369], ["Ga", 0.6147, 0.0031, 0.2863], ["O", 0.5758, 0.8512, 0.3322], ["Ga", 0.8006, 0.056, 0.5239], ["O", 0.9391, 0.9824, 0.6241], ["O", 0.3847, 0.9058, 0.5324], ["O", 0.6667, 0.9194, 0.5675], ["O", 0.5809, 0.7637, 0.4358], ["O", 0.0642, 0.4706, 0.3403], ["O", 0.6422, 0.1493, 0.2323], ["Ga", 0.9229, 0.7792, 0.5069], ["O", 0.2666, 0.4419, 0.4047], ["O", 0.9311, 0.2732, 0.7769], ["Ga", 0.2223, 0.1048, 0.4733], ["O", 0.5747, 0.5768, 0.7566], ["O", 0.0261, 0.8237, 0.6956], ["O", 0.0379, 0.9799, 0.3212], ["Ga", 0.0874, 0.115, 0.5882], ["Ga", 0.7027, 0.511, 0.7579], ["Si", 0.1877, 0.0825, 0.3502], ["O", 0.7957, 0.7082, 0.453], ["O", 0.2879, 0.5431, 0.7843], ["O", 0.7546, 0.7233, 0.2903], ["O", 0.3021, 0.0714, 0.7204], ["Ga", 0.1797, 0.5552, 0.6172], ["O", 0.3442, 0.6016, 0.2934], ["O", 0.2796, 0.6009, 0.1957], ["O", 0.5304, 0.8613, 0.2356], ["Ga", 0.9395, 0.5532, 0.5782], ["Ga", 0.8739, 0.7473, 0.3439], ["O", 0.0485, 0.6155, 0.6378], ["O", 0.8341, 0.3812, 0.2938], ["Ga", 0.4663, 0.1138, 0.3889], ["O", 0.2956, 0.53, 0.8921], ["Ga", 0.6075, 0.3853, 0.5276], ["O", 0.0614, 0.586, 0.7462], ["O", 0.5572, 0.1107, 0.3252], ["O", 0.7599, 0.5251, 0.6896], ["O", 0.5173, 0.1963, 0.5487], ["Si", 0.9831, 0.8388, 0.7533], ["O", 0.747, 0.4657, 0.5824], ["Ga", 0.1048, 0.2689, 0.4235], ["O", 0.7132, 0.1486, 0.4971], ["Ga", 0.0555, 0.6804, 0.804], ["Ga", 0.6638, 0.4676, 0.4218], ["Ga", 0.3902, 0.4515, 0.7803], ["Si", 0.8911, 0.232, 0.7181], ["Ga", 0.6818, 0.5661, 0.2458], ["O", 0.7901, 0.7385, 0.5553], ["O", 0.0305, 0.7165, 0.5423], ["Ga", 0.1974, 0.3282, 0.671], ["Ga", 0.2191, 0.8155, 0.3382], ["O", 0.836, 0.9637, 0.4722], ["Si", 0.4029, 0.2369, 0.7109], ["Ga", 0.4622, 0.3724, 0.3324], ["Ga", 0.57, 0.6769, 0.6994], ["O", 0.2252, 0.1887, 0.6374], ["O", 0.3948, 0.123, 0.456], ["O", 0.9212, 0.9423, 0.7538], ["Ga", 0.7643, 0.8403, 0.6013], ["O", 0.262, 0.9601, 0.6119], ["O", 0.5367, 0.4563, 0.4698], ["O", 0.4002, 0.099, 0.8311], ["O", 0.382, 0.3551, 0.8366], ["Ga", 0.337, 0.4935, 0.2282], ["O", 0.2302, 0.3091, 0.2256], ["Ga", 0.5587, 0.6835, 0.3048], ["Ga", 0.8981, 0.0221, 0.3377], ["O", 0.0098, 0.3351, 0.4666], ["O", 0.3043, 0.7357, 0.3797], ["Ga", 0.2026, 0.8912, 0.5451], ["Ga", 0.2678, 0.6514, 0.7312], ["O", 0.718, 0.2039, 0.8508], ["Ga", 0.2111, 0.9092, 0.6772], ["O", 0.5226, 0.0342, 0.7659], ["Ga", 0.9015, 0.2792, 0.3337], ["O", 0.2857, 0.2251, 0.3189], ["O", 0.3719, 0.6815, 0.6006], ["O", 0.0261, 0.7133, 0.3428], ["O", 0.2122, 0.2745, 0.4817], ["O", 0.7443, 0.4138, 0.4754], ["O", 0.8175, 0.864, 0.3793], ["Ga", 0.5562, 0.9576, 0.708], ["O", 0.4886, 0.2713, 0.6561], ["Ga", 0.4984, 0.841, 0.3972], ["O", 0.5319, 0.5947, 0.2376], ["O", 0.8108, 0.0961, 0.2989], ["Ga", 0.3739, 0.4578, 0.4637], ["O", 0.1172, 0.8774, 0.7921], ["O", 0.7253, 0.8195, 0.67], ["O", 0.5388, 0.3076, 0.3807], ["Ga", 0.4048, 0.523, 0.5825], ["Ga", 0.8804, 0.3636, 0.8211], ["Ga", 0.6448, 0.2699, 0.2838], ["O", 0.5127, 0.5467, 0.3532], ["O", 0.8641, 0.3394, 0.6859], ["O", 0.5251, 0.305, 0.7537], ["O", 0.5276, 0.5609, 0.6431], ["Ga", 0.8301, 0.3081, 0.4583], ["O", 0.2207, 0.0978, 0.547], ["O", 0.9819, 0.1925, 0.3704], ["Ga", 0.4782, 0.8752, 0.5894], ["O", 0.0261, 0.5265, 0.8484], ["O", 0.2123, 0.3951, 0.5999], ["O", 0.0139, 0.2044, 0.6925], ["O", 0.2798, 0.8413, 0.2739], ["Ga", 0.5816, 0.2061, 0.8003], ["O", 0.7414, 0.3988, 0.7996], ["O", 0.8148, 0.571, 0.206], ["O", 0.3225, 0.525, 0.5172], ["Ga", 0.3298, 0.7309, 0.2439], ["O", 0.5169, 0.984, 0.6442], ["O", 0.571, 0.3835, 0.2746], ["H", 0.2477, 0.2611, 0.2531], ["H", 0.8506, 0.5124, 0.2187], ["H", 0.5673, 0.117, 0.2075], ["H", 0.5684, 0.8791, 0.2013], ["H", 0.7206, 0.1174, 0.851], ["H", 0.2324, 0.4914, 0.9208], ["H", 0.3519, 0.3919, 0.8644], ["H", 0.3557, 0.1554, 0.8367]]}, "definitions": "The barrier for holes is the channel's valence edge less the insulator's, and that for electrons is the insulator's conduction edge less the channel's. By our own rule, the glass's valence edge passes over one filled level for every 20 anions, which in oxides usually puts it 0.2 to 0.7 eV under the highest, and with nitrogen can put it further. Its conduction edge passes over up to as many empty levels that are spread over fewer than ten atoms.", "run_times": ["r²SCAN and HSE06 on the channel in our DFT code, 2 runs (3 to 12 atoms): 8 to 30 s each on 16 vCPUs (AMD EPYC, Intel Xeon).", "melt, quench and vibrations of the glass with PET-MAD, 6 runs (125 atoms): 2,671 to 3,158 s each on 4 vCPUs (AMD EPYC).", "r²SCAN relaxation of the glass in our DFT code, 6 runs (125 atoms): 157 to 601 s each on 16 vCPUs (AMD EPYC, Intel Xeon).", "levels of the glass in our DFT code, once with HSE06 and twice with dielectric-dependent PBE0, 6 runs (125 atoms): 372 to 672 s each on 16 vCPUs (AMD EPYC).", "melt and quench of the film with PET-MAD, 16 runs (147 atoms): 2,360 to 4,564 s each on 4 vCPUs (AMD EPYC).", "relaxation of the sheet on the film with PET-MAD and D3, 16 runs (183 atoms): 611 to 953 s each on 4 vCPUs (AMD EPYC).", "r²SCAN+rVV10 relaxation of the stack in our DFT code, 16 runs (183 atoms): 59 to 314 s each on 16 vCPUs (AMD EPYC)."]}